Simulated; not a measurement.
{"formula": "YMg2Pd4Zn", "space_group": "R-3m", "property": "electric field gradients and quadrupole couplings", "method": {"name": "r²SCAN", "program": "our DFT code", "known_error": "In our tests on 74 crystals, 83 quadrupole couplings of various elements lay typically 10% from the measured ones, and within 25% four times in five, though small ones can be far off."}, "notes": ["The gradients are for atoms at rest. Vzz is the tensor's principal value of largest size. A coupling is the size of eQVzz/h, for the isotope's tabulated quadrupole moment Q (Stone, IAEA, INDC(NDS)-0833, 2021). A site's number counts its element's sites in the structure's order."], "caution": "Some of these results are doubtful; see the notes after them.", "values": {"sites": {"Y": {"Vzz_1e21_V_per_m2": -1.08, "asymmetry": 0.0}, "Mg": {"Vzz_1e21_V_per_m2": 0.87, "asymmetry": 0.0, "isotope": "25Mg", "quadrupole_coupling_size_MHz": 4.2, "highest_NQR_line_MHz": 1.26}, "Pd1": {"Vzz_1e21_V_per_m2": 7.11, "asymmetry": 0.0, "isotope": "105Pd", "quadrupole_coupling_size_MHz": 113, "highest_NQR_line_MHz": 34.0}, "Pd2": {"Vzz_1e21_V_per_m2": -3.1, "asymmetry": 0.0, "isotope": "105Pd", "quadrupole_coupling_size_MHz": 49.5, "highest_NQR_line_MHz": 14.9}, "Zn": {"Vzz_1e21_V_per_m2": -2.38, "asymmetry": 0.0, "Vzz_axis": "along c (towards a neighbouring Pd)", "isotope": "67Zn", "quadrupole_coupling_size_MHz": 7.02, "highest_NQR_line_MHz": 2.11}}}, "structure": {"cell": {"a": 4.524, "c": 22.864}, "sites": [["Y", "3a", 0, 0, 0], ["Mg", "6c", 0, 0, 0.2431], ["Pd", "6c", 0, 0, 0.1273], ["Pd", "6c", 0, 0, 0.3884], ["Zn", "3b", 0, 0, 0.5]], "relaxed_in": "r²SCAN", "starting_structure": "a calculated one from the Alexandria database"}, "ground_state": {"method": "r²SCAN", "program": "our DFT code", "energy_above_hull_meV_per_atom": 73, "magnetic_order": "none"}, "notes_on_the_results": {"notes": ["The gradient at Pd1 and Pd2 is what is left of large parts that cancel. In our repeats of gradients over 0.3 × 10²¹ V/m² that passed our other checks, our DFT code's and VASP's sizes differed by over a quarter at 3 of 36 sites of Pd and 12 of 55 of Pt.", "At Y, Mg, Pd1 and Pd2, a coarser mesh of k-points may change the gradient by up to a quarter, or by 0.04 × 10²¹ V/m² where it is small."]}, "run_times": {"this_property": ["Our DFT code, r²SCAN single point with electric field gradients (8 atoms, 2,916 k-points): 28 s on 16 vCPUs (Intel Xeon).", "Our DFT code, r²SCAN single point with electric field gradients (8 atoms, 1,372 k-points): 49 s on 4 vCPUs (Intel Xeon).", "Together these used 11 vCPU-minutes."]}}